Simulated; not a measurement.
{"title": "HCl turning OH into H₂O, with H₂O as the proton's relay, on hydroxylated monoclinic ZrO₂(001), with 7.5 bridging OH per nm²", "sort": "an anion's removal by an acid", "process": "chemical etching, by neutral molecules or atoms in a vacuum, with no ions, light or solvent", "equation": "*Zr + *OH + HCl(g) + H₂O(g) → *Zr–Cl + H₂O(g) + H₂O(g)", "notation": "A star marks an atom that is bound to the rest of the solid, a dot a dangling bond, and (g) one molecule or atom in the gas.", "surface": "hydroxylated monoclinic ZrO₂(001), with 7.5 bridging OH per nm².", "molecules": ["HCl, hydrogen chloride", "H₂O, water"], "series": [{"series": "A molecule parts over two of the surface's atoms (the proton's relay: H₂O; the surface: hydroxylated monoclinic ZrO₂(001), with 7.5 bridging OH per nm²; the atoms to which its halves are drawn: Zr and OH)", "what_changes": "the etchant", "here": "HCl"}, {"series": "A molecule parts over two of the surface's atoms (the etchant: HCl; the surface: hydroxylated monoclinic ZrO₂(001), with 7.5 bridging OH per nm²; the atoms to which its halves are drawn: Zr and OH)", "what_changes": "the proton's relay", "here": "H₂O"}, {"series": "A molecule parts over two of the surface's atoms (the etchant: HCl; the proton's relay: H₂O; the atoms to which its halves are drawn: a cation and OH)", "what_changes": "the surface and its site", "here": "hydroxylated monoclinic ZrO₂(001), with 7.5 bridging OH per nm²; Zr and OH"}], "method": {"slab": "The slab was cut from the bulk crystal, with 4 trilayers, of which the lowest is held. Water was split on it, at places that were sought with the learned potential PET-MAD and ranked in r²SCAN+rVV10. Its back has the same ending, which is held too. For this record DFT relaxed all but the 36 held atoms of the slab's 120 (Zr₃₂H₁₆O₇₂), in a periodic cell of 10.26 by 10.46 Å at 90° (1.07 nm²) that is 27.5 Å high. The cell's sides and the held atoms' places were set beforehand, with our DFT code, another plane-wave PAW code.", "dft": "Plane-wave PAW DFT in VASP 6.6.1, with a cutoff of 500 eV, the Γ point alone, Gaussian smearing of 0.01 eV and a dipole correction. Each gas is one molecule in a box, at the same cutoff. The PAW datasets are VASP's Cl_h, H_GW, O_GW_new and Zr_sv_GW, whose projectors are applied in real space on slabs. Structures were converged on r²SCAN+rVV10's own forces, to 0.03 eV/Å unless a doubt says otherwise, by our optimiser, in which a learned potential only chooses the next point. Each energy is then a single point from a fresh start, with its total moment held at a whole number. Where a closed shell on a slab had orbitals that polarise easily, or a narrow gap, a start with opposed moments was tried too, and a triplet if that won, if the gap was narrow or, in r²SCAN+rVV10, if one atom had filled and empty levels close together. A molecule with a small gap was tried at other total moments. Other methods began from r²SCAN+rVV10's moments, and on a slab kept an open shell's total. The lowest state is given, and that search can miss a lower one. The values in HSE06-D3(BJ), rev-vdW-DF2 and RPBE are such single points on r²SCAN+rVV10's structures, and not those methods' own minima or saddles. RPBE has no dispersion term, so can put a state that dispersion binds, as it does a large adsorbed molecule, far too high. Short launches in RPBE start each run, seed its spins, and print the charges of r²SCAN+rVV10's orbitals, which they then hold still. Their energies and forces, of which VASP can warn, aren't used. HSE06's exact exchange is on VASP's coarser grid (PRECFOCK = Fast), which by an estimate puts about 1% of such cases off by 0.02 to 0.05 eV, or over 10% of a small value.", "search": "Paths were searched with the potential PET-MAD (PET-MAD-S 1.6, learned from r²SCAN without spin), with D3(BJ) added. From 7 choices of reacting atoms it relaxed 128 poses with the bonds half made, tried to climb from 26 of them to saddles, and drove the bonds from 16 other starts, and found 13 paths, repeats included. The choices were of these sorts: over two bonded atoms; over two atoms that aren't bonded. One of the lowest paths was then tried in DFT. A lower path, or another reaction altogether, may exist. Any barrier between the gas and the path's start wasn't searched for in DFT. Beside those counts, a second search from 38 new starts, with another learned potential, offered DFT two further paths. The lowest product was also sought by a second search, from new starts.", "zero_point_terms": "They are harmonic, from the vibrations of 15 atoms at and around the reacting bonds, with all the others held. DFT's are from central differences of 0.03 Å, which soften the turning of an X–H, so that a free H₂'s or HF's reads up to about 200i cm⁻¹. "}, "known_errors": ["This sort of step hasn't been checked against measurements. Where 17 saddles from the same search were set against experiments, mostly for small molecules on silicon and metals, r²SCAN+rVV10's energy from the gas was off by 0.38 eV on average (70% of their mean size), and too low in 16. These checks, and any counts of repeated searches, are from calculations in our DFT code, another code. The quickest 26 of 28 steps that were searched afresh in both codes had the same sort of outcome, though in one a search found only a part of the path. Their r²SCAN+rVV10 barriers and other energies differed by a mean 0.018 eV (under 2%), and by at most 0.05 eV but for two reaction energies (0.13 and 0.28 eV), whose searches probably found different products. The other 2 weren't compared.", "In a random 44 steps with a whole barrier, a harder search from another seed moved that by a mean 0.04 eV (3%), and lowered no highest saddle by over 0.05 eV, but in two it found only a barrier 0.3 or 0.5 eV (5 or 48%) higher. Of eight with a partial or stray path, it lowered one by 1.05 eV (75% of those barriers' mean). Of 11 with no barrier, it gave a saddle in one. ", "Energies are electronic ones, extrapolated to no smearing, with no zero-point, thermal or entropy terms and no spin–orbit coupling. They hold for this slab and coverage, and the slab's size wasn't varied for this case."], "reacting_bonds": {"mechanism_searched": "The molecule's Cl goes to Zr. Its H goes to OH, which leaves as H₂O. The proton goes by way of H₂O, which takes it and gives up one of its own.", "site_and_mechanism": "over two bonded atoms", "bonds_to_form": ["Zr97–Cl121", "O123–H122", "O114–H124"], "bonds_to_break": ["Cl121–H122", "O123–H124"], "bonds_free_to_break_or_stay": ["O114–Zr94", "O114–Zr97"]}, "outcome": "No barrier was found along this path. DFT followed it downhill to the reacted state. It starts 0.66 eV below the reactants apart, with the gas's nearest atom 2.6 Å from one of the surface's. The step's largest rise is from the path's end to the products apart.", "values": [{"quantity": "barrier from the path's start to its end", "definition": "No saddle was found, in r²SCAN+rVV10. The other methods didn't test that.", "eV": {"r²SCAN+rVV10": 0.0}}, {"quantity": "largest rise", "definition": "Each method's own largest rise from one state to a later one, between the reactants and the products, among the states that it calculated. In r²SCAN+rVV10 it's from the path's end to the products apart. In r²SCAN+rVV10 its surface after the step lies 0.21 eV above the lowest product found, so a better way to the gas may need up to that much less.", "eV": {"r²SCAN+rVV10": 2.01, "HSE06-D3(BJ)": 1.82, "rev-vdW-DF2": 1.74, "RPBE": 0.65}, "agreement": "The slab's 3 methods with dispersion span 0.27 eV, or 13% of r²SCAN+rVV10's value.", "zero_point_term_to_add_eV": {"r²SCAN+rVV10": -0.2}}, {"quantity": "reaction energy", "definition": "The energy of the products apart less that of the reactants apart. It's negative where the step releases energy. The surface after was relaxed from this path's end, and may not be in its lowest form.", "eV": {"r²SCAN+rVV10": 0.22, "HSE06-D3(BJ)": 0.08, "rev-vdW-DF2": 0.17, "RPBE": -0.06}, "agreement": "The slab's 3 methods with dispersion agree on the sign, and span 0.14 eV, or 64% of r²SCAN+rVV10's value. RPBE, without dispersion, has the opposite sign to r²SCAN+rVV10.", "zero_point_term_to_add_eV": {"r²SCAN+rVV10": 0.05}}, {"quantity": "reaction energy to the lowest product found", "definition": "The same equation's energy, to the lowest product of a separate search over sites and conformers, which a learned potential proposed and DFT relaxed. No path to that product was calculated. This case's series take this value. Its route or site: over two bonded atoms. In it Zr93 is bonded to O105, O89, O104, O85, O80, O81 and Cl121; Zr98 is bonded to O108, O91, O85, O101, O82 and Cl121; Cl121 is bonded to Zr98 and Zr93. r²SCAN+rVV10 chose that product, and in RPBE the record's other one is lower.", "eV": {"r²SCAN+rVV10": 0.01, "HSE06-D3(BJ)": -0.11, "rev-vdW-DF2": 0.01, "RPBE": 0.07}, "agreement": "The slab's 3 methods with dispersion lie on both sides of zero, and span 0.12 eV."}, {"quantity": "reaction energy before anything leaves", "definition": "The energy of the path's end less that of the reactants apart.", "eV": {"r²SCAN+rVV10": -1.78, "HSE06-D3(BJ)": -1.74, "rev-vdW-DF2": -1.58, "RPBE": -0.72}, "agreement": "The slab's 3 methods with dispersion agree on the sign, and span 0.20 eV, or 11% of r²SCAN+rVV10's value. RPBE, without dispersion, has the same sign as r²SCAN+rVV10.", "zero_point_term_to_add_eV": {"r²SCAN+rVV10": 0.24}}, {"quantity": "desorption energy of what leaves", "definition": "The energy of the products apart less that of the path's end. It includes the surface's relaxation afterwards, and no barrier to it was searched for. In r²SCAN+rVV10 its surface after the step lies 0.21 eV above the lowest product found, so a better way to the gas may need up to that much less.", "eV": {"r²SCAN+rVV10": 2.01, "HSE06-D3(BJ)": 1.82, "rev-vdW-DF2": 1.74, "RPBE": 0.65}, "agreement": "The slab's 3 methods with dispersion agree on the sign, and span 0.27 eV, or 13% of r²SCAN+rVV10's value. RPBE, without dispersion, has the same sign as r²SCAN+rVV10.", "zero_point_term_to_add_eV": {"r²SCAN+rVV10": -0.2}}], "states": {"about": "All of these are r²SCAN+rVV10's, unless a key names another method. An atom's number is its place in the cell, and a bonded neighbour is any atom within about 1.3 times the sum of the covalent radii, which at a saddle can be a mere contact. Energies count from the surface before the step, with any arriving gas far away. Stiff vibrations are the harmonic ones above 1300 cm⁻¹, of the atoms around the reacting bonds alone. A slab's gap and edges are those of the whole thin slab at its k-points, surface states and underside included, so they aren't the material's own. Where a molecule has no bound empty level, its LUMO is a state of its box. The dipole is the whole cell's, and is positive where its positive end is on top. Bader's charges are from VASP's smooth valence density, in basins that critic2 found, and in tests lay up to 0.23 e from those of our DFT code (about 6% of Si's, and 10% of H's). ", "in_order": [{"state": "the surface before the step", "is": "a minimum", "lengths_Å": {"O114–Zr94": 2.22, "O114–Zr97": 2.16}, "stiff_vibrations_per_cm": [3535, 3810], "bonded_neighbours_Å": {"Zr94": "O108 2.02, O90 2.06, O103 2.20, O86 2.21, O114 2.22, O78 2.24, O82 2.29", "Zr97": "O105 1.96, O92 2.07, O86 2.09, O114 2.16, O102 2.17, O81 2.22", "O114": "H117 0.96, Zr97 2.16, Zr94 2.22"}, "bader_charges_e": {"Zr94": 2.67, "Zr97": 2.64, "O114": -1.32}, "gap_eV": {"r²SCAN+rVV10": 4.39, "HSE06-D3(BJ)": 5.52}, "band_edges_from_the_vacuum_eV": {"r²SCAN+rVV10": {"highest_filled": -7.1, "lowest_empty": -2.71}, "HSE06-D3(BJ)": {"highest_filled": -7.86, "lowest_empty": -2.35}}, "dipole_e_Å": -0.02}, {"state": "the first arriving gas", "is": "a molecule of HCl", "lengths_Å": {"Cl121–H122": 1.28}, "stiff_vibrations_per_cm": [2979], "bonded_neighbours_Å": {"Cl121": "H122 1.28", "H122": "Cl121 1.28"}, "bader_charges_e": {"Cl121": -0.3, "H122": 0.3}, "homo_lumo_gap_eV": {"r²SCAN+rVV10": 7.79, "HSE06-D3(BJ)": 8.3}}, {"state": "the second arriving gas", "is": "a molecule of H₂O", "lengths_Å": {"O123–H124": 0.96}, "stiff_vibrations_per_cm": [1629, 3778, 3882], "bonded_neighbours_Å": {"O123": "H124 0.96, H125 0.96", "H124": "O123 0.96"}, "bader_charges_e": {"O123": -1.25, "H124": 0.62}, "homo_lumo_gap_eV": {"r²SCAN+rVV10": 7.19, "HSE06-D3(BJ)": 7.95}}, {"state": "the path's start", "is": "no minimum, but the point from which DFT's free relaxation began, as the potential's search placed it", "energy_eV": -0.66, "lengths_Å": {"Zr97–Cl121": 4.43, "O123–H122": 1.69, "O114–H124": 2.56, "Cl121–H122": 1.33, "O123–H124": 0.97, "O114–Zr94": 2.27, "O114–Zr97": 2.18}}, {"state": "the path's end", "is": "a minimum", "energy_eV": -1.78, "lengths_Å": {"Zr97–Cl121": 2.66, "O123–H122": 0.98, "O114–H124": 1.02, "Cl121–H122": 2.24, "O123–H124": 1.56, "O114–Zr94": 2.46, "O114–Zr97": 2.38}, "stiff_vibrations_per_cm": [1619, 1662, 2722, 3458, 3617, 3630, 3807], "bonded_neighbours_Å": {"Zr94": "O90 2.02, O108 2.04, O103 2.17, O86 2.17, O78 2.20, O82 2.28, O114 2.46", "Zr97": "O105 1.99, O92 2.01, O86 2.14, O102 2.18, O81 2.28, O114 2.38, Cl121 2.66", "O114": "H117 0.97, H124 1.02, Zr97 2.38, Zr94 2.46", "Cl121": "Zr97 2.66", "H122": "O123 0.98", "O123": "H125 0.96, H122 0.98", "H124": "O114 1.02"}, "bader_charges_e": {"Zr94": 2.67, "Zr97": 2.63, "O114": -1.37, "Cl121": -0.74, "H122": 0.66, "O123": -1.26, "H124": 0.69}, "gap_eV": {"r²SCAN+rVV10": 4.05, "HSE06-D3(BJ)": 5.06}, "dipole_e_Å": 0.13}, {"state": "the surface after the step", "is": "a minimum", "lengths_Å": {"Zr97–Cl121": 2.55}, "stiff_vibrations_per_cm": [3624], "bonded_neighbours_Å": {"Zr94": "O108 1.99, O90 2.00, O86 2.14, O103 2.15, O78 2.19, O82 2.25", "Zr97": "O92 1.97, O105 1.98, O86 2.15, O102 2.17, O81 2.31, Cl121 2.55", "Cl121": "Zr97 2.55"}, "bader_charges_e": {"Zr94": 2.65, "Zr97": 2.59, "Cl121": -0.72}, "gap_eV": {"r²SCAN+rVV10": 3.8, "HSE06-D3(BJ)": 4.8}, "band_edges_from_the_vacuum_eV": {"r²SCAN+rVV10": {"highest_filled": -7.0, "lowest_empty": -3.2}, "HSE06-D3(BJ)": {"highest_filled": -7.65, "lowest_empty": -2.85}}, "dipole_e_Å": -0.32}, {"state": "the first leaving gas", "is": "a molecule of H₂O", "lengths_Å": {"O114–H124": 0.96}, "stiff_vibrations_per_cm": [1633, 3777, 3881], "bonded_neighbours_Å": {"O114": "H117 0.96, H124 0.96", "H124": "O114 0.96"}, "bader_charges_e": {"O114": -1.24, "H124": 0.62}, "homo_lumo_gap_eV": {"r²SCAN+rVV10": 7.19, "HSE06-D3(BJ)": 7.96}}, {"state": "the second leaving gas", "is": "a molecule of H₂O", "lengths_Å": {"O123–H122": 0.96}, "stiff_vibrations_per_cm": [1636, 3781, 3885], "bonded_neighbours_Å": {"H122": "O123 0.96", "O123": "H125 0.96, H122 0.96"}, "bader_charges_e": {"H122": 0.61, "O123": -1.23}, "homo_lumo_gap_eV": {"r²SCAN+rVV10": 7.2, "HSE06-D3(BJ)": 7.96}}]}, "structures": {"about": "Positions in Å of the reacting groups and the atoms that hold them, with the vacuum along +z. The minima and saddles are r²SCAN+rVV10's. The slab is periodic in its plane, so two bonded atoms may be printed a cell apart.", "the path's start": "O78 0.89 3.56 13.71; O81 2.79 6.53 14.24; O82 2.78 1.29 14.24; O86 3.23 3.98 14.55; O90 -0.03 1.77 15.35; O92 5.09 7.00 15.35; Zr94 1.73 2.79 15.65; Zr97 3.82 5.46 15.90; O102 5.64 4.40 16.46; O103 0.53 4.44 16.45; O105 2.42 6.51 16.79; O108 2.51 1.33 16.81; O114 2.99 3.90 17.18; H117 3.63 3.22 17.42; Cl121 4.57 6.97 20.00; H122 3.77 5.96 20.33; O123 2.77 4.62 20.58; H124 2.70 4.22 19.71; H125 3.16 3.96 21.16", "the path's end": "O78 0.92 3.53 13.67; O81 2.81 6.56 14.23; O82 2.75 1.30 14.24; O86 3.23 4.00 14.68; O90 -0.03 1.75 15.31; O92 5.10 6.99 15.25; Zr94 1.68 2.79 15.60; Zr97 3.89 5.57 15.98; O102 5.61 4.29 16.41; O103 0.52 4.44 16.39; O105 2.24 6.42 16.71; O108 2.58 1.42 16.82; O114 2.94 3.90 17.39; H117 3.38 3.06 17.63; Cl121 4.74 6.55 18.30; H122 2.72 5.99 19.08; O123 2.11 5.27 19.39; H124 2.54 4.33 18.22; H125 2.47 5.01 20.24"}, "run_times": ["search for the step's paths with the learned potential PET-MAD and D3(BJ) (125 atoms): 2,754 s on 16 vCPUs (Intel Xeon).", "starts for a second search with the learned potential PET-MAD and D3(BJ) (125 atoms): 367 s on 8 vCPUs (AMD EPYC).", "searches for saddles and their ends with a learned potential, and not DFT (125 atoms): 93 s on one shared H100.", "single points on a second search's paths with the learned potential PET-MAD and D3(BJ) (125 atoms): 184 s on 4 vCPUs (Intel Xeon).", "r²SCAN+rVV10 relaxation in VASP, with the learned potential PET-MAD choosing the steps, 11 runs (119 to 125 atoms): 324 to 1,594 s each on 32 vCPUs (AMD EPYC, Intel Xeon).", "r²SCAN+rVV10 single point in VASP, after a rough start in RPBE, 13 runs (119 to 125 atoms): 227 to 582 s each on 32 vCPUs (AMD EPYC, Intel Xeon).", "r²SCAN+rVV10 relaxation of a molecule in VASP, with the learned potential PET-MAD choosing the steps, 4 runs (2 to 3 atoms): 57 to 109 s each on 8 vCPUs (AMD EPYC).", "r²SCAN+rVV10 single point of a molecule in VASP, after a rough start in RPBE, 4 runs (2 to 3 atoms): 79 to 91 s each on 8 vCPUs (AMD EPYC, Intel Xeon).", "r²SCAN+rVV10 search for saddles and their ends in VASP, with the learned potential PET-MAD choosing the steps (125 atoms): 1,790 s on 32 vCPUs (AMD EPYC).", "search for the lowest product with the learned potential PET-MAD and D3(BJ), 2 runs (122 to 125 atoms): 250 to 283 s each on 16 vCPUs (AMD EPYC, Intel Xeon).", "first guesses at the step's saddles with the learned potential PET-MAD and D3(BJ) (122 atoms): 357 s on 16 vCPUs (AMD EPYC).", "relaxations with a learned potential, and not DFT (119 atoms): 41 s on one shared H100.", "checks of the proposed structures with the learned potential PET-MAD and D3(BJ) (122 atoms): 36 s on 8 vCPUs (Intel Xeon).", "relaxations with the learned potential PET-MAD and D3(BJ) (119 atoms): 37 s on 8 vCPUs (Intel Xeon).", "rev-vdW-DF2 single point in VASP, after a rough start in RPBE, 4 runs (119 to 125 atoms): 225 to 318 s each on 16 vCPUs (AMD EPYC, Intel Xeon).", "RPBE single point in VASP, after a rough start in RPBE, 4 runs (119 to 125 atoms): 201 to 254 s each on 16 vCPUs (AMD EPYC, Intel Xeon).", "HSE06-D3(BJ) single point in VASP, after a rough start in RPBE, 4 runs (119 to 125 atoms): 627 to 816 s each on 32 vCPUs (AMD EPYC).", "rev-vdW-DF2 single point of a molecule in VASP, after a rough start in RPBE, 4 runs (2 to 3 atoms): 33 to 48 s each on 8 vCPUs (AMD EPYC, Intel Xeon).", "RPBE single point of a molecule in VASP, after a rough start in RPBE, 4 runs (2 to 3 atoms): 17 to 26 s each on 8 vCPUs (AMD EPYC, Intel Xeon).", "HSE06-D3(BJ) single point of a molecule in VASP, after a rough start in RPBE, 4 runs (2 to 3 atoms): 25 to 37 s each on 8 vCPUs (AMD EPYC, Intel Xeon).", "r²SCAN+rVV10 force constants by finite differences in VASP, 3 runs (119 to 125 atoms): 3,572 to 10,371 s each on 32 vCPUs (AMD EPYC).", "r²SCAN+rVV10 force constants by finite differences in VASP, 4 runs (2 to 3 atoms): 319 to 425 s each on 8 vCPUs (AMD EPYC, Intel Xeon)."]}